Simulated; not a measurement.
{"series": "added F, on bare Au(100)", "what_changes": "the coverage", "about": "These values are gathered from the members' own records, and the series may have further members that aren't given here. A pair of members is compared in the methods that have both. The methods disagree on it if two put it in opposite orders, each by more than any stated margin, and it's otherwise too close to tell if one is within that margin. Signs are counted likewise. A percentage is null where the mean size is within the margin. Agreement between methods doesn't show that they're right.", "quantities": [{"quantity": "the mean energy of 1/2 F₂(g) → F(surface), in eV", "methods_and_checks": ["r²SCAN+rVV10, on the lowest structures that a search on learned potentials and DFT's relaxations found. A mean or a change counts from the starting surface. RPBE and rev-vdW-DF2 are single points on the r²SCAN+rVV10 structures and lattice, and of those only rev-vdW-DF2 has dispersion. The cell keeps the untreated lattice, so a modified layer can be strained. Energies have no zero-point, thermal or spin–orbit terms, and none is a barrier. Against measurements, r²SCAN+rVV10 overbound atoms on metals by a mean 12% of their bonds (28% for halogens), where RPBE erred by 5%, and its shifts of levels were off by 38%. Both missed our marks."], "members": [{"member": "0.7 per nm², or 1/16 for each (1×1) cell of the unreconstructed face", "note": "The added atoms lie on the surface, and break none of its back bonds.", "r²SCAN+rVV10": -2.26, "RPBE": -1.61, "rev-vdW-DF2": -1.98}, {"member": "3.0 per nm², or 1/4 for each (1×1) cell of the unreconstructed face", "note": "The added atoms lie on the surface, and break none of its back bonds.", "r²SCAN+rVV10": -2.26, "RPBE": -1.68, "rev-vdW-DF2": -2.0}, {"member": "5.9 per nm², or 1/2 for each (1×1) cell of the unreconstructed face", "note": "The added atoms lie on the surface, and break none of its back bonds.", "r²SCAN+rVV10": -2.12, "RPBE": -1.54, "rev-vdW-DF2": -1.87}, {"member": "8.9 per nm², or 3/4 for each (1×1) cell of the unreconstructed face", "note": "Back bonds broken in the cell: 18. Added atoms that lie beneath a neighbour: 0. Atoms other than H, N, O, S and halogens that lie over 1.2 Å from the starting places that they best match: 3 Au (up to 1.9 Å; 3 lifted by over 1.5 Å, and at most 1.9).", "r²SCAN+rVV10": -1.99, "RPBE": -1.5, "rev-vdW-DF2": -1.76}, {"member": "11.9 per nm², or 1 for each (1×1) cell of the unreconstructed face", "note": "Back bonds broken in the cell: 25. Added atoms that lie beneath a neighbour: 1. Atoms other than H, N, O, S and halogens that lie over 1.2 Å from the starting places that they best match: 4 Au (up to 1.9 Å; 4 lifted by over 1.5 Å, and at most 1.9). DFT also reached a lower structure, which doesn't count, as AuF₄ had come off it. The lowest that doesn't count lies 0.24 eV a cell below this one (under 1% of the first reaction's size).", "r²SCAN+rVV10": -1.92, "RPBE": -1.41, "rev-vdW-DF2": -1.7}, {"member": "17.8 per nm², or 3/2 for each (1×1) cell of the unreconstructed face", "note": "Back bonds broken in the cell: 36. Added atoms that lie beneath a neighbour: 4. Atoms other than H, N, O, S and halogens that lie over 1.2 Å from the starting places that they best match: 6 Au (up to 2.2 Å; 6 lifted by over 1.5 Å, and at most 1.9).", "r²SCAN+rVV10": -1.85, "RPBE": -1.36, "rev-vdW-DF2": -1.63}, {"member": "23.8 per nm², or 2 for each (1×1) cell of the unreconstructed face", "note": "Back bonds broken in the cell: 50. Added atoms that lie beneath a neighbour: 16. Atoms other than H, N, O, S and halogens that lie over 1.2 Å from the starting places that they best match: 8 Au (up to 2.9 Å; 8 lifted by over 1.5 Å, and at most 2.7). With so many moved, another matching of the atoms could give far fewer broken and new bonds.", "r²SCAN+rVV10": -1.77, "RPBE": -1.35, "rev-vdW-DF2": -1.57}], "agreement": {"margin": 0.03, "all methods": {"on_each_member's_sign": {"agree": 7, "disagree": 0}, "on_each_pair's_order": {"agree": 19, "disagree": 0, "too_close_to_tell": 2}}, "RPBE against r²SCAN+rVV10": {"on_each_member's_sign": {"agree": 7, "disagree": 0}, "on_each_pair's_order": {"agree": 19, "disagree": 0, "too_close_to_tell": 2}, "mean_difference": 0.531, "mean_absolute_difference_as_percent_of_the_mean_size": 26.3, "mean_absolute_difference_in_changes_between_members_as_percent_of_their_mean_size": 38.6}, "rev-vdW-DF2 against r²SCAN+rVV10": {"on_each_member's_sign": {"agree": 7, "disagree": 0}, "on_each_pair's_order": {"agree": 20, "disagree": 0, "too_close_to_tell": 1}, "mean_difference": 0.237, "mean_absolute_difference_as_percent_of_the_mean_size": 11.7, "mean_absolute_difference_in_changes_between_members_as_percent_of_their_mean_size": 14.1}}}, {"quantity": "the change of the work function, in eV", "methods_and_checks": [{"for": ["0.7 per nm², or 1/16 for each (1×1) cell of the unreconstructed face", "3.0 per nm², or 1/4 for each (1×1) cell of the unreconstructed face", "5.9 per nm², or 1/2 for each (1×1) cell of the unreconstructed face"], "about": "r²SCAN+rVV10, on the lowest structures that a search on learned potentials and DFT's relaxations found. A mean or a change counts from the starting surface. RPBE and rev-vdW-DF2 are single points on the r²SCAN+rVV10 structures and lattice, and of those only rev-vdW-DF2 has dispersion. The cell keeps the untreated lattice, so a modified layer can be strained. Energies have no zero-point, thermal or spin–orbit terms, and none is a barrier. Against measurements, r²SCAN+rVV10 overbound atoms on metals by a mean 12% of their bonds (28% for halogens), where RPBE erred by 5%, and its shifts of levels were off by 38%. Both missed our marks."}, {"for": ["8.9 per nm², or 3/4 for each (1×1) cell of the unreconstructed face", "11.9 per nm², or 1 for each (1×1) cell of the unreconstructed face", "17.8 per nm², or 3/2 for each (1×1) cell of the unreconstructed face", "23.8 per nm², or 2 for each (1×1) cell of the unreconstructed face"], "about": "r²SCAN+rVV10, on the lowest structures that a search on learned potentials and DFT's relaxations found. A mean or a change counts from the starting surface. RPBE and rev-vdW-DF2 are single points on the r²SCAN+rVV10 structures and lattice, and of those only rev-vdW-DF2 has dispersion. The cell keeps the untreated lattice, so a modified layer can be strained. Energies have no zero-point, thermal or spin–orbit terms, and none is a barrier. Against measurements, r²SCAN+rVV10 overbound atoms on metals by a mean 12% of their bonds (28% for halogens), where RPBE erred by 5%, and its shifts of levels were off by 38%. Both missed our marks. A rebuilt layer's shift of levels depends on the structure that its search ended in, which all the methods share. In 76 such layers a second search moved it by a mean 22% (0.24 eV) in r²SCAN+rVV10, and by up to 2 eV, with a change of sign. It moved 78 plain overlayers' shifts by a mean 4%, and seven of those by 0.05 to 0.5 eV."}], "members": [{"member": "0.7 per nm², or 1/16 for each (1×1) cell of the unreconstructed face", "r²SCAN+rVV10": 0.29, "RPBE": 0.27, "rev-vdW-DF2": 0.27}, {"member": "3.0 per nm², or 1/4 for each (1×1) cell of the unreconstructed face", "r²SCAN+rVV10": 1.03, "RPBE": 0.99, "rev-vdW-DF2": 0.97}, {"member": "5.9 per nm², or 1/2 for each (1×1) cell of the unreconstructed face", "r²SCAN+rVV10": 2.01, "RPBE": 1.92, "rev-vdW-DF2": 1.87}, {"member": "8.9 per nm², or 3/4 for each (1×1) cell of the unreconstructed face", "r²SCAN+rVV10": 1.62, "RPBE": 1.56, "rev-vdW-DF2": 1.51}, {"member": "11.9 per nm², or 1 for each (1×1) cell of the unreconstructed face", "r²SCAN+rVV10": 1.69, "RPBE": 1.62, "rev-vdW-DF2": 1.56}, {"member": "17.8 per nm², or 3/2 for each (1×1) cell of the unreconstructed face", "r²SCAN+rVV10": 2.8, "RPBE": 2.73, "rev-vdW-DF2": 2.65}, {"member": "23.8 per nm², or 2 for each (1×1) cell of the unreconstructed face", "r²SCAN+rVV10": 2.5, "RPBE": 2.49, "rev-vdW-DF2": 2.41}], "agreement": {"margin": 0.03, "all methods": {"on_each_member's_sign": {"agree": 7, "disagree": 0}, "on_each_pair's_order": {"agree": 21, "disagree": 0}}, "RPBE against r²SCAN+rVV10": {"on_each_member's_sign": {"agree": 7, "disagree": 0}, "on_each_pair's_order": {"agree": 21, "disagree": 0}, "mean_difference": -0.0514, "mean_absolute_difference_as_percent_of_the_mean_size": 3.0, "mean_absolute_difference_in_changes_between_members_as_percent_of_their_mean_size": 3.4}, "rev-vdW-DF2 against r²SCAN+rVV10": {"on_each_member's_sign": {"agree": 7, "disagree": 0}, "on_each_pair's_order": {"agree": 21, "disagree": 0}, "mean_difference": -0.1, "mean_absolute_difference_as_percent_of_the_mean_size": 5.9, "mean_absolute_difference_in_changes_between_members_as_percent_of_their_mean_size": 5.4}}}, {"quantity": "the energy to take off Au(g), in eV", "methods_and_checks": ["r²SCAN+rVV10. Each value is one local removal from the lowest structure that a search found, with ligands from within 5 Å. What stays behind was only relaxed, so a value is an upper bound, and can jump by several eV between members with the atom that was within reach and how well its hole heals. All the methods share those structures, so their agreement doesn't make such a jump a trend in etching. None has been checked against a measurement. RPBE and rev-vdW-DF2 are single points on the r²SCAN+rVV10 structures and lattice, and of those only rev-vdW-DF2 has dispersion. The cell keeps the untreated lattice, so a modified layer can be strained. Energies have no zero-point, thermal or spin–orbit terms, and none is a barrier."], "members": [{"member": "0.7 per nm², or 1/16 for each (1×1) cell of the unreconstructed face", "note": "Bonds cut: 7 Au–Au and 1 Au–F.", "r²SCAN+rVV10": 4.29, "RPBE": 2.69, "rev-vdW-DF2": 3.79}, {"member": "3.0 per nm², or 1/4 for each (1×1) cell of the unreconstructed face", "note": "Bonds cut: 7 Au–Au and 1 Au–F.", "r²SCAN+rVV10": 4.31, "RPBE": 2.74, "rev-vdW-DF2": 3.82}, {"member": "5.9 per nm², or 1/2 for each (1×1) cell of the unreconstructed face", "note": "Bonds cut: 8 Au–Au and 1 Au–F.", "r²SCAN+rVV10": 4.1, "RPBE": 2.5, "rev-vdW-DF2": 3.59}], "agreement": {"margin": 0.03, "all methods": {"on_each_member's_sign": {"agree": 3, "disagree": 0}, "on_each_pair's_order": {"agree": 2, "disagree": 0, "too_close_to_tell": 1}}, "RPBE against r²SCAN+rVV10": {"on_each_member's_sign": {"agree": 3, "disagree": 0}, "on_each_pair's_order": {"agree": 2, "disagree": 0, "too_close_to_tell": 1}, "mean_difference": -1.59, "mean_absolute_difference_as_percent_of_the_mean_size": 37.6, "mean_absolute_difference_in_changes_between_members_as_percent_of_their_mean_size": 14.3}, "rev-vdW-DF2 against r²SCAN+rVV10": {"on_each_member's_sign": {"agree": 3, "disagree": 0}, "on_each_pair's_order": {"agree": 2, "disagree": 0, "too_close_to_tell": 1}, "mean_difference": -0.5, "mean_absolute_difference_as_percent_of_the_mean_size": 11.8, "mean_absolute_difference_in_changes_between_members_as_percent_of_their_mean_size": 9.5}}}, {"quantity": "the energy to take off AuF(g), in eV", "methods_and_checks": ["r²SCAN+rVV10. Each value is one local removal from the lowest structure that a search found, with ligands from within 5 Å. What stays behind was only relaxed, so a value is an upper bound, and can jump by several eV between members with the atom that was within reach and how well its hole heals. All the methods share those structures, so their agreement doesn't make such a jump a trend in etching. None has been checked against a measurement. RPBE and rev-vdW-DF2 are single points on the r²SCAN+rVV10 structures and lattice, and of those only rev-vdW-DF2 has dispersion. The cell keeps the untreated lattice, so a modified layer can be strained. Energies have no zero-point, thermal or spin–orbit terms, and none is a barrier."], "members": [{"member": "0.7 per nm², or 1/16 for each (1×1) cell of the unreconstructed face", "note": "Bonds cut: 8 Au–Au and 2 Au–F. It had none of its 1 ligand, and took 1 from other atoms.", "r²SCAN+rVV10": 4.18, "RPBE": 2.42, "rev-vdW-DF2": 3.6}, {"member": "3.0 per nm², or 1/4 for each (1×1) cell of the unreconstructed face", "note": "Bonds cut: 7 Au–Au and 1 Au–F. It had 1 of its 1 ligand already.", "r²SCAN+rVV10": 4.11, "RPBE": 2.25, "rev-vdW-DF2": 3.49}, {"member": "5.9 per nm², or 1/2 for each (1×1) cell of the unreconstructed face", "note": "Bonds cut: 8 Au–Au and 1 Au–F. It had 1 of its 1 ligand already.", "r²SCAN+rVV10": 3.84, "RPBE": 1.94, "rev-vdW-DF2": 3.23}, {"member": "8.9 per nm², or 3/4 for each (1×1) cell of the unreconstructed face", "note": "Bonds cut: 2 Au–Au and 1 Au–F. It had 1 of its 1 ligand already.", "r²SCAN+rVV10": 3.32, "RPBE": 1.59, "rev-vdW-DF2": 2.78}, {"member": "11.9 per nm², or 1 for each (1×1) cell of the unreconstructed face", "note": "Bonds cut: 6 Au–Au and 3 Au–F. It had 1 of its 1 ligand, but by the net change it left 1 of those behind, and took 1 from other atoms.", "r²SCAN+rVV10": 3.25, "RPBE": 0.93, "rev-vdW-DF2": 2.53}, {"member": "17.8 per nm², or 3/2 for each (1×1) cell of the unreconstructed face", "note": "Bonds cut: 8 Au–Au and 1 Au–F. It had none of its 1 ligand, and took 1 from other atoms.", "r²SCAN+rVV10": 3.08, "RPBE": 1.49, "rev-vdW-DF2": 2.55}, {"member": "23.8 per nm², or 2 for each (1×1) cell of the unreconstructed face", "note": "Bonds cut: 3 Au–F. It had 1 of its 1 ligand already.", "r²SCAN+rVV10": 3.36, "RPBE": 2.32, "rev-vdW-DF2": 2.95}], "agreement": {"margin": 0.03, "all methods": {"on_each_member's_sign": {"agree": 7, "disagree": 0}, "on_each_pair's_order": {"agree": 18, "disagree": 3}}, "RPBE against r²SCAN+rVV10": {"on_each_member's_sign": {"agree": 7, "disagree": 0}, "on_each_pair's_order": {"agree": 18, "disagree": 3}, "mean_difference": -1.74, "mean_absolute_difference_as_percent_of_the_mean_size": 48.5, "mean_absolute_difference_in_changes_between_members_as_percent_of_their_mean_size": 82.9}, "rev-vdW-DF2 against r²SCAN+rVV10": {"on_each_member's_sign": {"agree": 7, "disagree": 0}, "on_each_pair's_order": {"agree": 20, "disagree": 0, "too_close_to_tell": 1}, "mean_difference": -0.573, "mean_absolute_difference_as_percent_of_the_mean_size": 16.0, "mean_absolute_difference_in_changes_between_members_as_percent_of_their_mean_size": 21.3}}}, {"quantity": "the energy to take off AuF₃(g), in eV", "methods_and_checks": ["r²SCAN+rVV10. Each value is one local removal from the lowest structure that a search found, with ligands from within 5 Å. What stays behind was only relaxed, so a value is an upper bound, and can jump by several eV between members with the atom that was within reach and how well its hole heals. All the methods share those structures, so their agreement doesn't make such a jump a trend in etching. None has been checked against a measurement. RPBE and rev-vdW-DF2 are single points on the r²SCAN+rVV10 structures and lattice, and of those only rev-vdW-DF2 has dispersion. The cell keeps the untreated lattice, so a modified layer can be strained. Energies have no zero-point, thermal or spin–orbit terms, and none is a barrier."], "members": [{"member": "5.9 per nm², or 1/2 for each (1×1) cell of the unreconstructed face", "note": "Bonds cut: 8 Au–Au and 5 Au–F. It had 1 of its 3 ligands, and took 2 from other atoms.", "r²SCAN+rVV10": 4.37, "RPBE": 2.0, "rev-vdW-DF2": 3.6}, {"member": "8.9 per nm², or 3/4 for each (1×1) cell of the unreconstructed face", "note": "Bonds cut: 4 Au–F and 2 Au–Au. It had 2 of its 3 ligands, and took 1 from other atoms.", "r²SCAN+rVV10": 3.83, "RPBE": 1.6, "rev-vdW-DF2": 3.14}, {"member": "11.9 per nm², or 1 for each (1×1) cell of the unreconstructed face", "note": "Bonds cut: 2 Au–Au and 7 Au–F. It had 2 of its 3 ligands, but by the net change it left 2 of those behind, and took 3 from other atoms.", "r²SCAN+rVV10": 3.4, "RPBE": 1.2, "rev-vdW-DF2": 2.7}, {"member": "17.8 per nm², or 3/2 for each (1×1) cell of the unreconstructed face", "note": "Bonds cut: 5 Au–F. It had 3 of its 3 ligands, but by the net change it left 2 of those behind, and took 2 from other atoms.", "r²SCAN+rVV10": 2.78, "RPBE": 0.55, "rev-vdW-DF2": 2.09}, {"member": "23.8 per nm², or 2 for each (1×1) cell of the unreconstructed face", "note": "Bonds cut: 3 Au–F. It had 3 of its 3 ligands, but by the net change it left 1 of those behind, and took 1 from other atoms.", "r²SCAN+rVV10": 2.84, "RPBE": 1.09, "rev-vdW-DF2": 2.25}], "agreement": {"margin": 0.03, "all methods": {"on_each_member's_sign": {"agree": 5, "disagree": 0}, "on_each_pair's_order": {"agree": 10, "disagree": 0}}, "RPBE against r²SCAN+rVV10": {"on_each_member's_sign": {"agree": 5, "disagree": 0}, "on_each_pair's_order": {"agree": 10, "disagree": 0}, "mean_difference": -2.16, "mean_absolute_difference_as_percent_of_the_mean_size": 62.6, "mean_absolute_difference_in_changes_between_members_as_percent_of_their_mean_size": 30.5}, "rev-vdW-DF2 against r²SCAN+rVV10": {"on_each_member's_sign": {"agree": 5, "disagree": 0}, "on_each_pair's_order": {"agree": 10, "disagree": 0}, "mean_difference": -0.688, "mean_absolute_difference_as_percent_of_the_mean_size": 20.0, "mean_absolute_difference_in_changes_between_members_as_percent_of_their_mean_size": 8.9}}}, {"quantity": "the energy to take off AuF₂(g), in eV", "methods_and_checks": ["r²SCAN+rVV10. Each value is one local removal from the lowest structure that a search found, with ligands from within 5 Å. What stays behind was only relaxed, so a value is an upper bound, and can jump by several eV between members with the atom that was within reach and how well its hole heals. All the methods share those structures, so their agreement doesn't make such a jump a trend in etching. None has been checked against a measurement. RPBE and rev-vdW-DF2 are single points on the r²SCAN+rVV10 structures and lattice, and of those only rev-vdW-DF2 has dispersion. The cell keeps the untreated lattice, so a modified layer can be strained. Energies have no zero-point, thermal or spin–orbit terms, and none is a barrier."], "members": [{"member": "8.9 per nm², or 3/4 for each (1×1) cell of the unreconstructed face", "note": "Bonds cut: 2 Au–Au. It had 2 of its 2 ligands already.", "r²SCAN+rVV10": 2.94, "RPBE": 1.08, "rev-vdW-DF2": 2.36}, {"member": "11.9 per nm², or 1 for each (1×1) cell of the unreconstructed face", "note": "Bonds cut: 2 Au–F and 2 Au–Au. It had 2 of its 2 ligands already.", "r²SCAN+rVV10": 2.69, "RPBE": 0.59, "rev-vdW-DF2": 2.04}, {"member": "23.8 per nm², or 2 for each (1×1) cell of the unreconstructed face", "note": "Bonds cut: 2 Au–F. It had 2 of its 2 ligands already.", "r²SCAN+rVV10": 2.54, "RPBE": 1.34, "rev-vdW-DF2": 2.06}], "agreement": {"margin": 0.03, "all methods": {"on_each_member's_sign": {"agree": 3, "disagree": 0}, "on_each_pair's_order": {"agree": 1, "disagree": 2}}, "RPBE against r²SCAN+rVV10": {"on_each_member's_sign": {"agree": 3, "disagree": 0}, "on_each_pair's_order": {"agree": 1, "disagree": 2}, "mean_difference": -1.72, "mean_absolute_difference_as_percent_of_the_mean_size": 63.2, "mean_absolute_difference_in_changes_between_members_as_percent_of_their_mean_size": 225.0}, "rev-vdW-DF2 against r²SCAN+rVV10": {"on_each_member's_sign": {"agree": 3, "disagree": 0}, "on_each_pair's_order": {"agree": 2, "disagree": 0, "too_close_to_tell": 1}, "mean_difference": -0.57, "mean_absolute_difference_as_percent_of_the_mean_size": 20.9, "mean_absolute_difference_in_changes_between_members_as_percent_of_their_mean_size": 42.5}}}]}